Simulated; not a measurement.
{"formula": "Ca2Zn3AlGe4", "space_group": "P-4m2", "property": "relaxed structure and formation energy", "method": {"name": "r²SCAN", "program": "dft", "known_error": "On alloys and other crystals with few anions or none in our tests, it missed measured formation enthalpies by 0.05 eV per atom and volumes by 1.5% on average. Its competing phases and elements may have used any of our builds. Put on one zero, their energies agreed within 0.13 meV per atom in nine of ten, but about one magnetic run in fifty ended in another state."}, "notes": ["A learned potential took the relaxation's first steps, and DFT finished it. No distortion of lower symmetry was looked for, except any that an order of spins or orbitals brings, so the crystal may be unstable against one.", "The hull is built from a list of measured and predicted phases of these elements, in the same method. Most of those were relaxed by a learned potential and then loosely by DFT, which in a few left the potential's cell as it was.", "The states at the Fermi level are averaged over about 0.1 eV.", "A label such as Zn1 counts that element's sites, in the structure's order.", "The formation energy is relative to fcc Ca, hcp Zn, fcc Al and diamond Ge.", "Our list of phases has no other structure of this formula, so none was compared."], "values": {"formation_energy_eV_per_atom": -0.355, "energy_above_hull_meV_per_atom": 59, "cohesive_energy_eV_per_atom": 3.12, "band_gap_eV": 0.0, "states_at_fermi_level_per_eV_per_atom": 0.16, "unenhanced_sommerfeld_coefficient_mJ_per_K2_per_mol_of_atoms": 0.37, "density_g_per_cm3": 5.05, "volume_Å3_per_atom": 19.51, "magnetic_order": "none", "dimensions_of_bonding": 3, "is_polar": false, "nearest_neighbours_Å": {"Zn–Ge": 2.43, "Al–Ge": 2.59, "Ca–Zn": 3.26}, "neighbours": {"Ca": "6 Zn (4 at 3.26 and 2 at 3.48 Å), 8 Ge (4 at 3.29 and 4 at 3.33 Å) and 2 Al at 3.48 Å", "Zn1": "4 Ge at 2.59 Å, 4 Al at 3.06 Å and 4 Ca at 3.48 Å", "Zn2": "5 Ge (1 at 2.43 and 4 at 2.56 Å) and 4 Ca at 3.26 Å", "Al": "4 Ge at 2.59 Å, 4 Zn at 3.06 Å and 4 Ca at 3.48 Å", "Ge1 and Ge2": "4 Zn at 2.56 Å, 4 Ge at 3.06 Å and 4 Ca at 3.29 Å [distorted cuboctahedron]", "Ge3": "3 Zn (1 at 2.43 and 2 at 2.59 Å), 2 Al at 2.59 Å and 4 Ca at 3.33 Å"}, "lowest_mixture_of_other_formulas": [{"formula": "Ca2Zn6Ge3", "space_group": "P-62m", "share_of_atoms": 0.412, "formation_energy_eV_per_atom": -0.373, "structure_is_from": "OQMD"}, {"formula": "CaAl2Ge2", "space_group": "P-3m1", "share_of_atoms": 0.25, "formation_energy_eV_per_atom": -0.481, "structure_is_from": "the Materials Project"}, {"formula": "CaZnGe", "space_group": "P6_3/mmc", "share_of_atoms": 0.225, "formation_energy_eV_per_atom": -0.624, "structure_is_from": "the Materials Project"}, {"formula": "Ge", "share_of_atoms": 0.113}], "energy_above_that_mixture_meV_per_atom": 59}, "structure": {"cell": {"a": 4.328, "c": 10.417}, "sites": [["Ca", "2g", 0, 0.5, 0.262], ["Zn", "1a", 0, 0, 0], ["Zn", "2g", 0, 0.5, 0.6306], ["Al", "1b", 0.5, 0.5, 0], ["Ge", "1c", 0.5, 0.5, 0.5], ["Ge", "1d", 0, 0, 0.5], ["Ge", "2g", 0, 0.5, 0.8639]], "relaxed_in": "r²SCAN", "before_relaxation": {"source": "a calculated one from the Alexandria database", "space_group": "P-4m2", "cell": {"a": 4.348, "c": 10.623}, "sites": [["Ca", "2g", 0, 0.5, 0.2551], ["Zn", "1a", 0, 0, 0], ["Zn", "2g", 0, 0.5, 0.634], ["Al", "1b", 0.5, 0.5, 0], ["Ge", "1c", 0.5, 0.5, 0.5], ["Ge", "1d", 0, 0, 0.5], ["Ge", "2g", 0, 0.5, 0.8649]]}}, "notes_on_the_results": {"notes": ["No lower state came from starting with parallel spins."]}, "run_times": {"relaxation_and_ground_state": ["The learned potential PET-MAD, first guess at the structure, which DFT may not use (10 atoms): 11 s on 4 vCPUs (AMD EPYC).", "r²SCAN single point, 5 runs (10 atoms): from 16 s (64 k-points, spin-polarised) to 31 s (432 k-points) on 4 vCPUs (AMD EPYC), summing to 2.0 min.", "r²SCAN relaxation (10 atoms, 196 k-points, 6 steps): 32 s on 4 vCPUs (AMD EPYC).", "r²SCAN relaxation (10 atoms, 432 k-points, 5 steps): 15 s on 16 vCPUs (AMD EPYC).", "r²SCAN single point with band energies (10 atoms, 256 k-points, bands at 115 k-points): 14 s on 16 vCPUs (AMD EPYC).", "Together these used 19 vCPU-minutes."]}}